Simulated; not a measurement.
{"formula": "TlCu2F4", "space_group": "C2/c", "property": "magnetic ground state among collinear orders", "method": {"name": "r²SCAN+U (U = 3 eV on Cu)", "program": "dft", "known_error": "It can choose the wrong order, or give one to a crystal that really has none, and on three antiferromagnets of divalent Cu in our tests, r²SCAN with a U made the strongest coupling 1.3 to 1.9 times the measured one. Its competing phases and elements may have used any of our builds. Put on one zero, their energies agreed within 0.13 meV per atom in nine of ten, but about one magnetic run in fifty ended in another state."}, "notes": ["The moments are spins alone, and a site's is that within a sphere whose radius is about 0.4 of its atom's shortest bond.", "A label such as Cu2 counts that element's sites, in the structure's order.", "The values with spin–orbit coupling rest on a further run, with no atom moved and the spins started along c. All the others leave it out.", "In our tests on five chlorides and bromides, the gap in r²SCAN with a U was up to 1.5 eV too narrow. We have tested no fluoride, whose gap may be several eV too narrow.", "Where Cu is beyond divalent, the gap and the moments can be false: r²SCAN with a U gave both to LaCuO₃, whose films are paramagnetic metals (Wang et al., arXiv:2504.07369, 2025).", "With a U, an order of the d orbitals can distort a crystal far more than it really does."], "caution": "Some of these results are doubtful; see the notes after them.", "structure": {"cell": {"a": 8.166, "b": 10.721, "c": 5.804, "beta": 125.38}, "sites": [["Tl", "4e", 0, 0.3795, 0.25], ["Cu", "4a", 0, 0, 0], ["Cu", "4c", 0.25, 0.25, 0], ["F", "8f", 0.1159, 0.1859, 0.628], ["F", "8f", 0.2348, 0.4138, 0.8599]], "relaxed_in": "r²SCAN+U (U = 3 eV on Cu)", "starting_structure": "a calculated one from the Alexandria database"}, "values": {"magnetic_order": "antiferromagnetic", "kind_of_order_is_decided_in_this_method": false, "net_moment_μB_per_formula_unit": 0.0, "site_moments_μB": {"Cu2": [0.73, -0.73], "F1": [0.05, -0.05], "F2": [0.05, -0.05]}, "with_spin_orbit": {"sizes_of_spin_moments_μB": {"Cu": {"from": 0.02, "to": 0.73}}}, "without_it_on_the_same_k_points": {"sizes_of_spin_moments_μB": {"Cu": {"from": 0.02, "to": 0.73}}}, "list_of_orders": [{"order": "parallel spins", "energy_meV_per_magnetic_atom": 0}, {"order": "spins opposed in half of the Cu–Cu pairs at 3.19 Å, 1/4 at 3.46 Å and half at 6.14 Å", "energy_meV_per_magnetic_atom": 10.4}, {"order": "spins opposed in all of the Cu–Cu pairs at 3.19 Å, half at 3.46 Å and all at 6.14 Å", "energy_meV_per_magnetic_atom": 18.6}, {"order": "spins opposed in 3/4 of the Cu–Cu pairs at 3.19 Å, half at 3.46 Å and half at 6.14 Å", "energy_meV_per_magnetic_atom": 26}]}, "ground_state": {"method": "r²SCAN+U", "program": "dft", "energy_above_hull_meV_per_atom": 98}, "notes_on_the_results": {"notes": ["As its structure relaxed, its spins took another pattern, or gathered on other atoms, than in any order that was first compared. In most such crystals with a gap, another of our runs found a state with parallel spins that lay nearly as low, or lower. So its lead over parallel spins may not measure their coupling, and the kind of order isn't decided.", "By their coarse meshes of k-points, the list's energies can be several meV off.", "The crystal's relaxation began in space group I4_1/a with 14 atoms in the primitive cell, and didn't keep that symmetry.", "The lowest calculated mixture of competing phases rests on the fitted energy of Cu, with which that metal's compounds are usually off by 0.1 eV for each of its atoms, and seldom by over 0.3. Alloys and other metal-rich compounds of Cu are left out in r²SCAN+U, and one of them might lower the mixture.", "Spins are opposed in half of the Cu2–Cu2 pairs at 3.37 Å. The spins form (001) layers 2.4 Å apart, two up and two down.", "This is the lowest state found from nine collinear starts. The list's distances and energies, per magnetic atom, are from rougher runs with fewer k-points, on the structure relaxed from parallel spins. The order that ends lowest has half at 3.19 Å and half at 6.14 Å opposed. With the two compared states relaxed and with the full k-points, this state lies 91 meV per magnetic atom below parallel spins. The list leaves out further states, from +28 up. The atoms that count as magnetic here are half of the Cu.", "This order ends lower than any in the list, after a relaxation that strains the crystal by up to 13.7% and shifts atoms by up to 0.21 Å.", "A start with parallel spins that is relaxed from this order's structure ends 0.6 meV per magnetic atom above it. So the larger difference holds a change of structure, and isn't only a coupling of the spins.", "The electrons with a U may settle in several states, and this is the lowest that a search found in this cell. The orbitals with a U have less symmetry than the starting structure, and the atoms were free to follow."]}}